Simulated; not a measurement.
{"formula": "SnICl", "space_group": "Pnma", "property": "band gap under pressure", "method": {"name": "r²SCAN+rVV10, from cells of slightly less and more volume with the shape and atoms relaxed, at 0 K", "program": "dft", "known_error": "In our tests of r²SCAN on nine mostly stiff crystals without moments, the gap's dE/d ln V was on average 1.0 eV from the measured one and its dE/dP 7 meV per GPa, though a soft crystal's error per GPa can be many times that."}, "notes": ["Its molecules, chains or layers are only weakly bound to one another, so the modulus, and any slope per GPa, is rough.", "The slopes leave out spin–orbit coupling, which can change them.", "The remaining notes are on the crystal's structure and ground state.", "The gap of a halide in r²SCAN+rVV10 is typically 25 to 35% too narrow, by our tests.", "With spin–orbit coupling a gap in r²SCAN+rVV10 is usually too narrow, so it needn't be nearer the real one than the gap without."], "caution": "Some of these results are doubtful; see the notes after them.", "structure": {"cell": {"a": 8.525, "b": 4.384, "c": 10.139}, "sites": [["Sn", "4c", 0.1422, 0.25, 0.1489], ["I", "4c", 0.4901, 0.25, 0.83], ["Cl", "4c", 0.357, 0.25, 0.4466]], "relaxed_in": "r²SCAN+rVV10", "starting_structure": "a calculated one from the Materials Project"}, "values": {"gap_slope_with_pressure_meV_per_GPa": null, "gap_slope_with_log_volume_eV": null, "least_direct_gap_slope_with_log_volume_eV": 0.45, "hydrostatic_bulk_modulus_GPa": 15.2}, "ground_state": {"method": "r²SCAN+rVV10", "program": "dft", "energy_above_hull_meV_per_atom": 0, "band_gap_eV": 2.72, "band_gap_with_spin_orbit_eV": 2.57, "magnetic_order": "none"}, "notes_on_the_results": {"notes": ["With 2% less and more volume (steps of 0.02 in ln V), and the shape and atoms relaxed, the pressure changes by +0.33 and −0.28 GPa, which is a bulk modulus of 15.2 GPa. Each 1% of volume changes a by 0.47%, b by 0.07% and c by 0.46%.", "The r²SCAN+rVV10 gap changes by −34 meV when squeezed and by +24 meV when stretched. Those make no single slope, as the top of the valence bands moves to another k-point when stretched. The squeezed side alone gives a dE/d ln V of 1.72 eV and the stretched side 1.21, and neither counts as a result.", "The least direct gap changes by −8 meV when squeezed and by +10 meV when stretched, so its dE/d ln V is 0.45 eV and its dE/dP is −29.6 meV per GPa.", "A slope of under 1 eV in the volume is within the method's error, so even its sign is unsure."]}, "run_times": {"this_property": ["r²SCAN+rVV10 relaxation in a fixed cell, 8 runs (12 atoms, 108 k-points): from 9 s (1 step) to 25 s (6 steps) on 16 vCPUs (AMD EPYC), summing to 2.0 min.", "r²SCAN+rVV10 single point with band energies, 3 runs (12 atoms, 36 k-points): from 10 s to 12 s (both of those: bands at 43 k-points) on 16 vCPUs, summing to 33 s.", "Together these used 41 vCPU-minutes."]}}